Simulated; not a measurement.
{"formula": "Ca2Al2SiO7", "space_group": "P-42_1m", "property": "band gap under pressure", "method": {"name": "r²SCAN, from cells of slightly less and more volume with the shape and atoms relaxed, at 0 K", "program": "dft", "known_error": "In our tests of r²SCAN on nine mostly stiff crystals without moments, the gap's dE/d ln V was on average 1.0 eV from the measured one and its dE/dP 7 meV per GPa, though a soft crystal's error per GPa can be many times that."}, "notes": ["The remaining notes are on the crystal's structure and ground state.", "A real form can lie above another if it is made at high pressure or temperature. DFT can also misrank two forms, as r²SCAN puts rutile above anatase, and hcp Co above bcc.", "The gap in r²SCAN is typically 20 to 30% too narrow, by our tests."], "values": {"gap_slope_with_pressure_meV_per_GPa": 36.6, "gap_slope_with_log_volume_eV": -4.08, "least_direct_gap_slope_with_log_volume_eV": -4.11, "hydrostatic_bulk_modulus_GPa": 111}, "measured": ["Measured on Ca2Al2SiO7 (alloy, P-421m): bulk modulus 106.1 GPa (synchrotron X-ray diffraction)."], "structure": {"cell": {"a": 7.605, "c": 5.121}, "sites": [["Ca", "4e", 0.1555, 0.6555, 0.4847], ["Al", "4e", 0.3556, 0.8556, 0.0262], ["Si", "2a", 0, 0, 0], ["O", "2c", 0, 0.5, 0.822], ["O", "4e", 0.3549, 0.8549, 0.6915], ["O", "8f", 0.0932, 0.151, 0.8213]], "relaxed_in": "r²SCAN", "starting_structure": "a calculated one from the Alexandria database"}, "ground_state": {"method": "r²SCAN", "program": "dft", "energy_above_hull_meV_per_atom": 23, "band_gap_eV": 5.08, "magnetic_order": "none"}, "notes_on_the_results": {"notes": ["With 2% less and more volume (steps of 0.02 in ln V), and the shape and atoms relaxed, the pressure changes by +2.32 and −2.13 GPa, which is a bulk modulus of 111 GPa. Each 1% of volume changes a by 0.27% and c by 0.46%.", "The r²SCAN gap changes by +81 meV when squeezed and by −82 meV when stretched, so dE/d ln V is −4.08 eV and dE/dP is 36.6 meV per GPa.", "The least direct gap changes by +81 meV when squeezed and by −83 meV when stretched, so its dE/d ln V is −4.11 eV and its dE/dP is 37.0 meV per GPa.", "The remaining notes are on the crystal's structure and ground state.", "The crystal lies 23 meV per atom above another structure of this formula, one from the Materials Project in space group P2_1."]}, "run_times": {"this_property": ["r²SCAN relaxation in a fixed cell, 5 runs (24 atoms, 128 k-points): from 12 s (1 step) to 26 s (4 steps) on 16 vCPUs, summing to 1.7 min.", "r²SCAN single point with band energies, 3 runs (24 atoms, 45 k-points, bands at 31 k-points): 11 to 24 s each on 16 vCPUs, summing to 46 s.", "Together these used 40 vCPU-minutes."]}}